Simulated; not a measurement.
{"formula": "MnGeP2", "space_group": "I-42d", "property": "a magnetic insulator's quasiparticle gap, and each spin's band edges", "method": {"name": "spin-polarised G₀W₀, starting from the crystal as relaxed in r²SCAN", "program": "VASP 6.6.1; our DFT code", "settings": {"start": "r²SCAN"}, "as_run": ["G₀W₀ from r²SCAN, by VASP, on its structure and magnetic order from r²SCAN, with the screening's full dependence on frequency and without spin–orbit coupling or phonons.", "The shifts are those of like states in self-consistent r²SCAN+U, at the edges' k-points and others near them in energy. That run has a U of 4 eV, starts from the collinear filling of the d orbitals, and tries no other."], "by_quantity": ["band gap, least direct gap: G₀W₀ from r²SCAN", "band gap: G₀W₀ from r²SCAN with spin–orbit coupling"], "spin_orbit_shift_from": {"band gap": "r²SCAN+U"}, "in_general": "One step of many-body perturbation theory corrects each spin's band edges, in the ground state's magnetic order. Multiplets and phonons are left out, as is spin–orbit coupling unless named. Against 15 magnets' measured, mostly optical gaps, G₀W₀ from r²SCAN missed by 0.35 eV on average. From HSE06 it was near for Mn²⁺, and otherwise 0.8–1.8 eV too wide. In one more, nearly gapless in r²SCAN, both were far too narrow. VASP calculates every self-energy. Our own scripts extrapolate its results in mesh and basis, carry the basis's effect from state to state by a fit, interpolate between k-points, and add spin–orbit shifts from r²SCAN+U, or else PBEsol+U.", "caveats": ["In tests on several magnets, a second GW code with other pseudopotentials gave gaps up to 0.6 eV wider or narrower, which the stated numerical error doesn't cover."]}, "values": {"band_gap_by_G₀W₀_from_r²SCAN_in_eV": 1.66, "least_direct_gap_within_one_spin_by_G₀W₀_from_r²SCAN_in_eV": 1.95, "splitting_of_the_conduction_edge_between_the_spins_by_G₀W₀_from_r²SCAN_in_eV": 0, "splitting_of_the_valence_edge_between_the_spins_by_G₀W₀_from_r²SCAN_in_eV": 0, "edges_in_opposite_spins_by_G₀W₀_from_r²SCAN": false, "band_gap_of_the_r²SCAN_run_from_which_G₀W₀_starts_in_eV": 1.12, "margin_from_the_conduction_edge_up_to_the_lowest_empty_d_level_by_G₀W₀_from_r²SCAN_in_eV": 0, "band_gap_by_G₀W₀_from_r²SCAN_with_spin–orbit_coupling_in_eV": 1.64, "splitting_of_the_conduction_edge_between_the_spins_by_G₀W₀_from_r²SCAN_with_spin–orbit_coupling_in_eV": 0, "margin_from_the_conduction_edge_up_to_the_lowest_empty_d_level_by_G₀W₀_from_r²SCAN_with_spin–orbit_coupling_in_eV": 0}, "structure": {"cell": {"a": 5.578, "c": 10.585}, "sites": [["Mn", "4a", 0, 0, 0], ["Ge", "4b", 0, 0, 0.5], ["P", "8d", 0.2631, 0.25, 0.125]], "relaxed_in": "r²SCAN", "starting_structure": "a calculated one from the Alexandria database"}, "notes_on_the_results": {"notes": ["G₀W₀ from r²SCAN, by VASP, on its structure and magnetic order from r²SCAN, with the screening's full dependence on frequency and without spin–orbit coupling or phonons.", "Band gap by G₀W₀: 1.66 eV, indirect, from Γ to the zone-boundary point k = (0, 0, 1). The least direct gap is 1.95 eV, at a point near k = (0.16, 0.02, 1). Here k is in the reciprocal axes of the conventional cell.", "By their charge within the atoms' spheres, the states at the top are 30% Mn d and 29% P p, and those at the bottom 34% Mn d. In these runs r²SCAN's own gap is 1.12 eV. The electrons' permittivity ε∞, in the RPA on r²SCAN's orbitals, is 11.0 on the finest mesh, and 12.2 on the one before. The quasiparticles' weights Z are 0.73 at the top and 0.72 at the bottom.", "Convergence: meshes of 4, 16 and 27 k-points, with the screening and the empty bands cut off at 100 eV, put the two edge states 1.69 eV apart. Extrapolating the mesh changes that by +0.02 eV, and extrapolating the basis by −0.05 eV. These steps are numerical, and only their sum is G₀W₀'s gap. The basis's effect was found on a coarse mesh, with cutoffs of up to 350 eV, and carried to these states by a fit on their orbitals. The gap's numerical error is about ±0.07 eV, mostly from the basis.", "With spin–orbit coupling and the spins along c, the gap is 1.64 eV. The shifts are those of like states in self-consistent r²SCAN+U, at the edges' k-points and others near them in energy. That run has a U of 4 eV, starts from the collinear filling of the d orbitals, and tries no other."], "on_the_method": {"caveats": ["The gap's numerical error is about ±0.07 eV, mostly from the basis."], "uncertainty_of_the_calculation": {"band gap": "0.07 eV"}}}, "run_times": {"this_calculation": ["Our DFT code, r²SCAN single point with band energies (8 atoms, 245 k-points, bands at 6 k-points, spin-polarised): 15 s on 4 vCPUs (AMD EPYC)."]}}